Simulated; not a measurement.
{"formula": "Pr2Te4O11", "space_group": "C2/c", "property": "the gap's shift by zero-point motion and by warming, and its slope", "method": {"name": "the gap with temperature, starting from the crystal as relaxed in r²SCAN", "program": "VASP 6.6.1; our DFT code; the learned potential PET-OMat", "settings": {"functional": "r2SCAN"}, "run_in": "r²SCAN", "in_general": "Second-order perturbation theory (Allen, Heine and Cardona, non-adiabatic) shifts the ground state's band edges by PBEsol's or r²SCAN's harmonic phonons, corrected for long polar waves. Thermal expansion comes from a learned potential, which relaxes the crystal itself, and its effect from the ground state's method. Anharmonicity, spin–orbit coupling and excitons are omitted. PBE's zero-point shifts mostly lie within 25% of measured ones (Miglio and others, 2020), and slopes are usually too gentle. A run that names no functional takes r²SCAN where the tool allows that for the crystal, and otherwise PBEsol. In our tests on 15 crystals, r²SCAN's zero-point shifts were 40% over measured ones at the median. PBEsol's shifts are ABINIT's or Quantum ESPRESSO 7.5's, with our own pseudopotentials. r²SCAN's are VASP's, from displaced supercells. Our scripts join the sums and work out α, the expansion, supercells' force constants and, outside ABINIT, the longest waves.", "caveats": ["Our PAW files hold the 4f electrons of Pr in the core, as those of a trivalent ion, so its 4f moments and levels are left out unless a method treats that shell by name."]}, "caution": "Some of these results are doubtful; see the notes after them.", "structure": {"cell": {"a": 12.756, "b": 5.283, "c": 16.475, "beta": 105.44}, "sites": [["Pr", "8f", 0.1178, 0.2449, 0.0375], ["Te", "8f", 0.1184, 0.2261, 0.7011], ["Te", "8f", 0.1319, 0.2205, 0.3727], ["O", "4e", 0, 0.6522, 0.25], ["O", "8f", 0.0255, 0.0953, 0.6008], ["O", "8f", 0.0734, 0.3765, 0.4531], ["O", "8f", 0.1456, 0.45, 0.1716], ["O", "8f", 0.2073, 0.0389, 0.9421], ["O", "8f", 0.2515, 0.4312, 0.3727]], "relaxed_in": "r²SCAN", "starting_structure": "a measured one from the Crystallography Open Database"}, "values": {"zero-point_shift_of_the_gap_with_r²SCAN's_phonons_in_meV": null, "shift_of_the_gap_at_300_K_from_the_static_crystal's_with_r²SCAN's_phonons_in_meV": null, "change_of_the_gap_with_temperature_near_300_K_with_r²SCAN's_phonons_in_meV/K": null, "change_of_the_gap_with_temperature_near_300_K_at_a_fixed_lattice_with_r²SCAN's_phonons_in_meV/K": null, "zero-point_shift_of_the_gap_at_a_fixed_lattice_with_r²SCAN's_phonons_in_meV": null, "shift_of_the_gap_at_300_K_at_a_fixed_lattice_with_r²SCAN's_phonons_in_meV": null, "band_gap_at_300_K_with_r²SCAN's_phonons_in_eV": null, "Fröhlich_coupling_α_of_the_more_strongly_coupled_carrier_with_r²SCAN's_phonons": null}, "notes_on_the_results": {"notes": ["The gap with temperature, by the non-adiabatic theory of Allen, Heine and Cardona in VASP, with r²SCAN's electrons and harmonic phonons in the ground state's own cell: not settled. In r²SCAN a phonon branch is imaginary or nearly so between the wave vectors that were calculated. Either the crystal is close to a distortion or the interpolation fails, and harmonic averages can't be trusted. What was calculated follows, but may be far off, and counts as no value. Relaxed again in this calculation, the atoms move by up to 0.02 Å. Between the ground state's band edges this calculation has a gap of 3.82 eV.", "At a fixed lattice, zero-point motion moves the valence edge (at Γ) by +206 meV and the conduction edge (at a point near k = (0, 0.57, 0)) by −298, and so the gap by −504. At 300 K these are +291, −435 and −726 meV.", "For comparison, the long-range field of polar phonons alone would bind a hole by 209 meV (α = 4.5, with ⟨√m⟩² = 2 electron masses), and an electron by 196 meV (α = 4.2, with ⟨√m⟩² = 1.8 electron masses). That is Fröhlich's αħω, with ε∞ = 4.3, ε₀ = 20.3 and a mean polar phonon of 46 meV. The Born charges and ε∞ are by perturbation theory in our DFT code, with r²SCAN.", "The phonons' mean energy is 40 meV. The atoms' root mean square displacements along one axis at 0 and 300 K are, in pm: O 6.3 and 12.3; Te 3.6 and 10.6; Pr 3.4 and 9.9.", "The thermal expansion is left out, since in the learned potential PET-OMat, which relaxes the structure in place of DFT, the crystal's phonons, averaged over its pulls and pushes, have an imaginary mode of 29i cm⁻¹. It may be unstable, or turn so under a slight strain, but a potential can also invent such a mode.", "Without the expansion there are no totals. At a fixed lattice, the gap changes by −1.176 meV/K near 300 K. None of these shifts is settled.", "The phonons were calculated in one supercell, of 102 atoms and with one wave vector for its electrons, and interpolated to a mesh of 14×14×6, with a correction for longer polar waves. Halving that mesh moves the shifts at 0 and 300 K by 11 and 16 meV, and the slope by 0.03 meV/K. The sum's broadening, of 20 meV, makes the polar phonons' part of the slope a tenth or two too steep. Some phonons come out imaginary or next to zero from the interpolation, and the imaginary ones are left out. Spin–orbit coupling is left out, which with Te can change an edge and its shift.", "A second run, in a wider supercell, could outlast the 20 hours that a run is given here."]}, "run_times": {"this_calculation": ["Our DFT code, r²SCAN single point (34 atoms, 25 k-points): 14 s on 4 vCPUs (AMD EPYC).", "Our DFT code, r²SCAN DFPT permittivity and Born charges with their ground state (34 atoms, 25 k-points, 160-point k-mesh for the field's response in a reduced basis): 22 min on 16 vCPUs (Intel Xeon).", "The learned potential PET-OMat, relaxation, and quasi-harmonic phonons in supercells (34-atom unit cell): 5.7 min on 16 vCPUs (AMD EPYC).", "Our DFT code, r²SCAN single point with band energies, 3 runs (34 atoms, 25 k-points): from 6 s (bands at 8 k-points) to 10 s (bands at 15 k-points) on 16 vCPUs (AMD EPYC), summing to 23 s.", "Our DFT code, r²SCAN single point with band energies (34 atoms, 25 k-points, bands at 1 k-point): 13 s on 4 vCPUs (AMD EPYC)."]}}